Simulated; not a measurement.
{"formula": "Ni2TiSn", "space_group": "Fm-3m", "property": "relaxed structure and ground state", "method": {"name": "BLYP", "program": "dft", "in_general": "The crystal is relaxed with density functional theory in a plane-wave PAW code, using BLYP, a GGA functional, with spin. DFT starts from a learned potential's guess (PET-MAD or PET-OMat) where that lies near the starting structure, and from the starting structure too where the guess goes far. A few collinear magnetic orders are tried wherever a moment survives, and the relaxation keeps the starting symmetry unless such an order lowers it. All this is at 0 K, for perfectly ordered crystals, without zero-point energy, spin–orbit coupling, a Hubbard U or long-range dispersion forces."}, "structure": {"cell": {"a": 6.217}, "sites": [["Ni", "8c", 0.25, 0.25, 0.25], ["Ti", "4a", 0, 0, 0], ["Sn", "4b", 0.5, 0.5, 0.5]], "relaxed_in": "BLYP", "starting_structure": "a measured one from the Crystallography Open Database", "before_relaxation": {"space_group": "Fm-3m", "cell": {"a": 6.089}, "sites": [["Ni", "8c", 0.25, 0.25, 0.25], ["Ti", "4a", 0, 0, 0], ["Sn", "4b", 0.5, 0.5, 0.5]]}}, "values": {"volume_Å3_per_atom": 15.02, "density_g_per_cm3": 7.85, "formation_energy_eV_per_atom": -0.304, "band_gap_eV": 0.0, "magnetic_order": "none"}, "measured": ["Measured at an unlisted temperature: a = 6.089 Å (Jeitschko, Metallurgical Transactions 1, 3159, 1970; COD 1538588). The relaxed volume is 6.4% larger."], "notes_on_the_results": {"notes": ["Relaxed Ni₂TiSn: space group Fm-3m, 4 atoms in the primitive cell, 15.02 Å³ per atom, 7.85 g/cm³", "Neighbours: Ni has 4 Ti at 2.69 Å, 4 Sn at 2.69 Å and 6 Ni at 3.11 Å. Ti has 8 Ni at 2.69 Å and 6 Sn at 3.11 Å. Sn has 8 Ni at 2.69 Å and 6 Ti at 3.11 Å.", "Formation energy: −0.304 eV per atom, from ferromagnetic fcc Ni (space group Fm-3m), hcp Ti (space group P6_3/mmc) and grey Sn (space group Fd-3m).", "Magnetism: no moments. No lower state came from starting with parallel or opposed spins.", "Band gap (BLYP): none, so it is a metal. The density of states at the Fermi level, averaged over about 0.1 eV, is 0.68 per eV per atom."]}, "run_times": {"this_calculation": ["BLYP single point, 7 runs: from 3 s (4 atoms, 8×8×8 k-mesh, spin-polarised, light settings) to 9 s (8 atoms, 256 k-points, spin-polarised, light settings) on 4 vCPUs, summing to 35 s.", "BLYP relaxation, 2 runs (4 atoms): 5 s (9×9×9 k-mesh, 6 steps) and 8 s (15×15×15 k-mesh, 3 steps) on 4 vCPUs (Intel Xeon).", "BLYP single point with band energies (4 atoms, 9×9×9 k-mesh, bands at 132 k-points): 5 s on 4 vCPUs (AMD EPYC).", "Together these used 3.5 vCPU-minutes."]}}